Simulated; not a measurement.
{"formula": "K2PbF4", "space_group": "Pbam", "property": "orbital make-up of the electronic states", "method": {"name": "r²SCAN, with Löwdin's projections of the states", "program": "our DFT code", "known_error": "In our tests on 61 crystals, our DFT code and VASP agreed within 0.05 eV on a centre and 1 point on a share nine times in ten, but another choice of orbitals often changes a share by 10 to 60% of itself, and typically moves a centre by 0.1 eV, or by 0.3 for an early metal's d and 0.7 for a metal's p."}, "notes": ["Our DFT code projects the states on free atoms' orbitals, made orthogonal by Löwdin's method, and our own script averages over energy, so counts and shares are approximate.", "A shell's centre is the mean energy of the middle 80% of its filled states, over all its element's atoms, and its marks are the means around their 10% and 90% points. Its count includes its share of the bonds, so a formally empty shell has one too.", "What a shell has below the lowest energy that is counted, as in the 2s bands of N, O and F, is left out, so its count can be short.", "Energies are from the valence-band top, and states are counted down to −12 eV, or −17 for K 3p and Pb 6s. A shell may have gaps between its marks, so its centre is a mean and needn't be a level. Weight in a distant band can pull a mark far out, and the centre too.", "The shares of the highest filled and the lowest empty state are means over any states that are degenerate with them. Those within 0.3 eV can differ, since a flatter band nearby can outweigh that state.", "The rest of the states lies in shells that aren't named, such as most elements' outer s, or in no orbital, as between the atoms. Most metals' empty p shells aren't projected on, so their neighbours' counts and shares take in part of that weight.", "These states are calculated without spin–orbit coupling, which would split Pb 6p.", "The remaining notes are on the crystal's structure and ground state.", "Without spin–orbit coupling, the gap in r²SCAN of a halide of Tl or Pb is typically about 10% too narrow.", "With spin–orbit coupling a gap in r²SCAN is usually too narrow, so it needn't be nearer the real one than the gap without."], "values": {"filled_shells": {"K 3p": {"electrons_per_atom": 6.0, "centre_eV": -11.3, "lower_mark_eV": -11.4, "upper_mark_eV": -11.2}, "Pb 6s": {"electrons_per_atom": 1.9, "centre_eV": -4.85, "lower_mark_eV": -6.6, "upper_mark_eV": -0.2}, "Pb 6p": {"electrons_per_atom": 0.7, "centre_eV": -3.29, "lower_mark_eV": -3.7, "upper_mark_eV": -2.8}, "F 2p": {"electrons_per_atom": 5.7, "centre_eV": -2.48, "lower_mark_eV": -3.5, "upper_mark_eV": -1.7}}, "shares_within_0.3_eV_of_the_valence_band_top_percent": {"F 2p": 66, "Pb 6s": 32, "the rest": 2}, "shares_within_0.3_eV_of_the_conduction_band_bottom_percent": {"Pb 6p": 70, "F 2p": 5, "the rest": 24}, "shares_of_the_highest_filled_state_percent": {"F 2p": 66, "Pb 6s": 33, "the rest": 1}, "shares_of_the_lowest_empty_state_percent": {"Pb 6p": 68, "F 2p": 5, "the rest": 28}}, "structure": {"cell": {"a": 6.491, "b": 10.752, "c": 3.853}, "sites": [["K", "4g", 0.0642, 0.3168, 0], ["Pb", "2b", 0, 0, 0.5], ["F", "4g", 0.2309, 0.0433, 0], ["F", "4h", 0.1539, 0.7953, 0.5]], "relaxed_in": "r²SCAN", "starting_structure": "a calculated one from the Alexandria database"}, "ground_state": {"method": "r²SCAN", "program": "our DFT code", "energy_above_hull_meV_per_atom": 14, "magnetic_order": "none"}, "notes_on_the_results": {"notes": ["The highest energy at which K 3p holds most of the states is −11.06 eV, and the next band begins 4.35 eV above that."]}, "run_times": {"this_property": ["Our DFT code, r²SCAN single point with density of states (14 atoms, 84 k-points, 810-point k-mesh for the density of states): 13 s on 16 vCPUs (AMD EPYC)."]}}